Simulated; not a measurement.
{"formula": "Mg4PdSn3", "space_group": "P4/mmm", "property": "plasma frequency and Fermi velocity", "method": {"name": "r²SCAN", "program": "The DFT code and BoltzTraP2 26.3.1", "known_error": "In our tests on 28 metals, its plasma frequencies missed the measured ones by 13% in the median and were mostly too high, most of all in the magnets Fe and FeSn, at 1.7 and 2.6 times the measured."}, "notes": ["BoltzTraP2 interpolated the bands from 5166 irreducible k-points. The sums over the Fermi surface are at 300 K, without spin–orbit coupling. The plasma frequency is Drude's, unscreened. All electrons are taken to have one mean free path λ, which isn't calculated. Correlations that make electrons heavier are left out.", "The remaining notes are on the crystal's structure and ground state.", "r²SCAN puts grey tin, the reference for Sn, about 0.1 eV per atom too far below white tin, the metal (against the real difference in Mehl et al., arXiv:2010.07168). So a metal's formation energy can be about 0.1 eV too high for each Sn atom, as our fit to measured intermetallics also finds, with a wide scatter. That changes its energy above the hull only where elemental Sn is a competing phase."], "caution": "The crystal's structure or ground state is in some doubt; see the notes after the results.", "structure": {"cell": {"a": 3.274, "c": 15.95}, "sites": [["Mg", "2g", 0, 0, 0.0941], ["Mg", "2g", 0, 0, 0.3647], ["Pd", "1c", 0.5, 0.5, 0], ["Sn", "1d", 0.5, 0.5, 0.5], ["Sn", "2h", 0.5, 0.5, 0.2303]], "relaxed_in": "r²SCAN", "starting_structure": "a calculated one from the Alexandria database"}, "values": {"plasma_frequency_eV": 7.75, "rms_fermi_velocity_1e5_m_per_s": 12.2, "resistivity_times_mean_free_path_1e-16_ohm_m2": 10.9, "lowest_plasma_frequency_eV": 5.3, "highest_plasma_frequency_eV": 8.73, "resistivity_times_mean_free_path_along_best_axis_1e-16_ohm_m2": 8.9, "resistivity_times_mean_free_path_along_worst_axis_1e-16_ohm_m2": 19.4}, "ground_state": {"method": "r²SCAN", "program": "dft", "energy_above_hull_meV_per_atom": 113, "magnetic_order": "none"}, "notes_on_the_results": {"notes": ["The plasma frequency is 8.73 eV in the ab plane and 5.30 along c, with a root mean square of 7.75. On their own k-mesh, these sums have 0.33 states per eV and atom at the Fermi level.", "The resistivity times λ is 8.90 × 10⁻¹⁶ Ω m² in the ab plane and 19.4 along c, with a harmonic mean of 10.9.", "The remaining notes are on the crystal's structure and ground state.", "The crystal's relaxation moved far from the starting structure."]}, "run_times": {"this_property": ["r²SCAN single point with band energies, 2 runs (8 atoms, 288 k-points): 22 s (bands at 56 k-points) and 23 s (bands at 128 k-points) on 4 vCPUs (Intel Xeon).", "r²SCAN single point with band energies, 11 runs (8 atoms, 288 k-points): from 10 s (bands at 304 k-points) to 42 s (bands at 1,722 k-points) on 16 vCPUs (Intel Xeon), summing to 4.3 min.", "BoltzTraP2, band interpolation and Boltzmann transport, 5 runs (8 atoms, 6 bands): from 9 s (56 irreducible k-points) to 26 s (1,890 irreducible k-points) on 4 vCPUs (AMD EPYC), summing to 67 s.", "BoltzTraP2, band interpolation and Boltzmann transport (8 atoms, 6 bands, 5,166 irreducible k-points): 2.0 min on 32 vCPUs (AMD EPYC).", "Together these used 2.3 vCPU-hours."]}}